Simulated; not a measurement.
{"formula": "Mo3N2Cl11", "space_group": "Pca2_1", "property": "Bader charges", "method": {"name": "r²SCAN+U+rVV10 (U = 2.7 eV on Mo), with Bader's analysis of the density", "program": "our DFT code", "known_error": "In our tests on over 100 crystals, our DFT code's and VASP's mean charges of an element differed by 0.01 e in the median, and by about 0.3 e at most, in perchlorates, where our DFT code's match a calculation with all the electrons."}, "notes": ["Sites are numbered by element in the order of the structure's list, and are given only where an element's atoms differ by 0.05 e or more.", "A Bader charge is not an oxidation state: in a salt it's usually smaller, and in an alloy it also counts how the atoms share the space.", "Our own script averages the atoms' charges, and gives any maximum of the density on a bond between two like atoms of a non-metal or metalloid to those atoms.", "The remaining notes are on the crystal's structure and ground state.", "r²SCAN+U+rVV10 can choose the wrong magnetic order, or give one to a crystal that really has none.", "A U can give moments to a compound with one d electron that really has none, as it does the metal SrVO₃, and VO₂, whose ions really pair."], "caution": "The crystal's structure or ground state is in some doubt; see the notes after the results.", "values": {"mean_charges_e": {"Mo": 2.22, "N": -0.86, "Cl": -0.45}, "charges_of_unlike_sites_e": {"Cl1": -0.37, "Cl2": -0.38, "Cl3": -0.44, "Cl4": -0.54, "Cl5": -0.43, "Cl6": -0.43, "Cl7": -0.44, "Cl8": -0.56, "Cl9": -0.44, "Cl10": -0.53, "Cl11": -0.42}, "mean_basin_volumes_Å3": {"Mo": 11.2, "N": 15.0, "Cl": 30.9}}, "structure": {"cell": {"a": 12.552, "b": 9.875, "c": 13.436}, "sites": [["Mo", "4a", 0.0324, 0.1736, 0], ["Mo", "4a", 0.1814, 0.3797, 0.1881], ["Mo", "4a", 0.232, 0.7147, 0.6066], ["N", "4a", 0.1072, 0.2829, 0.114], ["N", "4a", 0.1161, 0.7598, 0.5559], ["Cl", "4a", 0.0079, 0.0181, 0.1228], ["Cl", "4a", 0.0266, 0.3774, 0.922], ["Cl", "4a", 0.0474, 0.9527, 0.3788], ["Cl", "4a", 0.0788, 0.5819, 0.1762], ["Cl", "4a", 0.1135, 0.3292, 0.3391], ["Cl", "4a", 0.1549, 0.7692, 0.9809], ["Cl", "4a", 0.1698, 0.249, 0.6999], ["Cl", "4a", 0.174, 0.5862, 0.7498], ["Cl", "4a", 0.1996, 0.111, 0.9502], ["Cl", "4a", 0.2293, 0.482, 0.5356], ["Cl", "4a", 0.2414, 0.8951, 0.2066]], "relaxed_in": "r²SCAN+U+rVV10 (U = 2.7 eV on Mo)", "starting_structure": "a measured one from the Crystallography Open Database"}, "ground_state": {"method": "r²SCAN+U+rVV10", "program": "our DFT code", "energy_above_hull_meV_per_atom": 281, "magnetic_order": "ferromagnetic", "kind_of_order_is_decided_in_this_method": false}, "notes_on_the_results": {"notes": ["The basins leave out 3% of the cell, where the density is under 0.001 electrons per bohr³.", "The remaining notes are on the crystal's structure and ground state.", "The magnetic order is undecided, since the lowest states are too close to rank with confidence. The spins lie 7.2 Å or more apart and hardly couple, so they would be paramagnetic at all but the lowest temperatures.", "The gap in r²SCAN+U+rVV10 may be too narrow, but a U on Mo or W can also open a gap in a crystal that is really a metal."]}, "run_times": {"this_property": ["Our DFT code, r²SCAN+U+rVV10 single point with Bader charges (64 atoms, 24 k-points, spin-polarised): 10 min on 16 vCPUs (Intel Xeon)."]}}